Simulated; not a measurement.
{"material": "amorphous Ge₀.₇Si₀.₃O₂ on monolayer WSe₂", "family": "amorphous insulators on monolayer channels", "design": {"channel": "WSe2", "host": "Ge", "guest": "Si", "share": 0.3, "nitrogen": 0}, "what": "one periodic stack of amorphous Ge₀.₇Si₀.₃O₂ and monolayer WSe₂, with two interfaces", "formula": "W12Ge32H8O96Se24Si14", "method": "A stack is periodic, with one perfect trigonal prismatic sheet of 12 formula units between the two faces of a film of the insulator. The film was melted and quenched alone by the learned potential PET-MAD, with every mass set to 25 u, and four hydrogens on each face, which extra anions balance (two H₂O in an oxide). Restraints kept it within 21 Å, the anions apart, and each hydrogen on an anion near its face. That potential, with D3's dispersion, laid the sheet on the film and set the stack's height. Then r²SCAN+rVV10 relaxed its atoms for up to about eight steps at Γ, and r²SCAN at one other k-point lined up the sheet and the film's middle by the potentials at their atoms. The insulator's edges are medians over 6 cells of the glass alone, which PET-MAD quenched and r²SCAN relaxed. They are from PBE0 with 1/ε∞ of exact exchange, in one snapshot of PET-MAD's zero-point and 300 K vibrations. The sheet is cut from the 2H crystal, as r²SCAN+rVV10 relaxes that. Its edges are the free sheet's in HSE06, each moved as spin–orbit coupling moves r²SCAN's. The code is our DFT code, but for the crystal, the spin–orbit shifts and the glass's ε∞, which are VASP's. VASP is version 6.6.1, in our patched build r9 for the channel, and its unpatched build for the permittivity. Stacks and cells of the glass are tested by their structures, with limits of our own, and those that fail are left out of the means. A stack fails if its film flew apart in the melt, if its film is polarised, if it holds a molecule of N₂, or if it partly crystallised. A cell of the glass fails for either of the last two reasons, and also counts as partly crystallised if neighbouring cations' bond-order vectors q₆ overlap by over 0.5 on average. One with a bond between two anions is also run in r²SCAN on 2×2×2 k-points, and fails unless it has a gap of at least 0.5 eV there. Any that fail several tests are counted under only one. The method's own check against measurements was made without these tests. A film counts as polarised if its ions' formal charges, such as −2 for O, add up to a dipole of over 15 e Å, or if its potential varies by over 1 eV with depth. That potential is r²SCAN's at the atoms, less the bulk glass's, averaged over each of six layers 3 Å deep, and without the part that the two surfaces share in the median of this design's films.", "check_against_measurements": {"summary": "This method failed its check, against 20 barriers for holes by photoemission on MoS₂ and WS₂ of one or more layers. A change of insulator was 1.31 eV off (root mean square), where 0.5 was allowed and predicting no change gives 1.28. The values were 1.0 eV off, and the worst, one each of TiO₂ and ZnO, 2.5 eV. Three changes of channel on silica were 0.95 eV off, against 0.57. Six conduction edges by internal photoemission were from 0.4 eV too low to 1.4 eV too high. These figures are from before hydrogen was tethered to the anions in the melt. The channel's gap, which the barrier for electrons subtracts, is unchecked, as are the density, the permittivity and the bonds.", "properties": {}}, "caveats": ["A stack has a gap if r²SCAN gives it over 0.3 eV at its one k-point. The others are averaged in, and the mean is unsound if they are the majority.", "By our own rule, a cell is partly crystallised if its cations' strongest Bragg peak is over half a perfect crystal's. Glassy ones have 0.15 to 0.4 of it, and some lie between.", "The hybrid's gaps of these glasses can miss those of real films by about 2 eV either way. Silica's is 9.9 eV against a measured 8.9 (Afanas'ev and Stesmans, 2000).", "The quick quench leaves defects in some films, such as molecules of water, or silicon with under four anions."], "caution": "Some of these results are doubtful; see the notes after them.", "this_stack": {"electron_barrier_ev": 0.799, "hole_barrier_ev": 4.883, "r2scan_gap_at_one_k_point_ev": 1.769}, "mean_of_all_stacks": {"electron_barrier_ev": 0.354, "hole_barrier_ev": 5.329, "percent_with_a_gap": 100.0}, "stacks_in_the_mean": "9 of 16", "partly_crystallised": false, "strongest_bragg_peak_of_the_cations": 0.221, "closest_pair_across_without_hydrogen": {"atoms": "Se–Ge", "angstrom": 2.7}, "hydrogens_on_no_anion": 0, "oxygens_with_two_or_more_hydrogens": 1, "silicons_with_under_four_anions": 0, "quench_ps": 14.7, "structure_from_learned_potential": {"lattice_angstrom": [[11.424, 0.0, 0.0], [-5.712, 9.894, 0.0], [0.0, 0.0, 28.376]], "sites_fractional": [["W", 0.1634, 0.6708, 0.0603], ["Se", 0.831, 0.3379, 0.0022], ["Se", 0.8312, 0.3388, 0.1196], ["W", 0.3309, 0.0044, 0.0599], ["Se", 0.997, 0.67, 0.0016], ["Se", 0.9977, 0.672, 0.1192], ["W", 0.1642, 0.1714, 0.0605], ["Se", 0.8298, 0.8385, 0.0018], ["Se", 0.8316, 0.8384, 0.1191], ["W", 0.3313, 0.5055, 0.0608], ["Se", 0.998, 0.1722, 0.002], ["Se", 0.9986, 0.172, 0.1195], ["W", 0.4977, 0.8384, 0.0608], ["Se", 0.1646, 0.5043, 0.002], ["Se", 0.1646, 0.5055, 0.1194], ["W", 0.4985, 0.3383, 0.061], ["Se", 0.1634, 0.0042, 0.0016], ["Se", 0.1631, 0.003, 0.118], ["W", 0.6644, 0.6715, 0.0607], ["Se", 0.3324, 0.3388, 0.0031], ["Se", 0.3306, 0.3382, 0.1189], ["W", 0.831, 0.0056, 0.0609], ["Se", 0.4978, 0.6717, 0.002], ["Se", 0.4978, 0.6718, 0.1194], ["W", 0.6642, 0.1719, 0.0611], ["Se", 0.3313, 0.8374, 0.0016], ["Se", 0.3297, 0.838, 0.1186], ["W", 0.8311, 0.5049, 0.0607], ["Se", 0.4988, 0.1724, 0.0019], ["Se", 0.496, 0.1703, 0.119], ["W", 0.9964, 0.8366, 0.0599], ["Se", 0.6644, 0.5049, 0.002], ["Se", 0.6648, 0.5054, 0.1194], ["W", 0.9978, 0.3385, 0.0609], ["Se", 0.6644, 0.0061, 0.0029], ["Se", 0.664, 0.0051, 0.1197], ["Ge", 0.7349, 0.8983, 0.6136], ["O", 0.5283, 0.1685, 0.2393], ["O", 0.9044, 0.1266, 0.474], ["Si", 0.3055, 0.7115, 0.3884], ["O", 0.0842, 0.6983, 0.5126], ["O", 0.2099, 0.7126, 0.6081], ["O", 0.9281, 0.2499, 0.7545], ["O", 0.4302, 0.4159, 0.3931], ["O", 0.2616, 0.0586, 0.3854], ["Ge", 0.5741, 0.9964, 0.671], ["Ge", 0.9483, 0.0526, 0.3066], ["O", 0.3596, 0.4636, 0.2988], ["O", 0.6615, 0.0517, 0.399], ["Si", 0.6926, 0.4168, 0.7431], ["Ge", 0.7045, 0.2928, 0.8343], ["Si", 0.9637, 0.2607, 0.5066], ["Si", 0.0994, 0.9857, 0.3828], ["Ge", 0.4289, 0.0769, 0.5162], ["Ge", 0.2596, 0.4365, 0.5276], ["O", 0.8062, 0.8525, 0.835], ["Ge", 0.7975, 0.0826, 0.7555], ["O", 0.1024, 0.7165, 0.7266], ["O", 0.6025, 0.5597, 0.5801], ["O", 0.9849, 0.5701, 0.4302], ["O", 0.0592, 0.9997, 0.3278], ["O", 0.706, 0.7111, 0.756], ["O", 0.752, 0.062, 0.815], ["Ge", 0.4176, 0.2348, 0.2439], ["O", 0.8801, 0.3636, 0.843], ["O", 0.1809, 0.5379, 0.5317], ["O", 0.2819, 0.4084, 0.4672], ["O", 0.6149, 0.6076, 0.8423], ["O", 0.3265, 0.2004, 0.9058], ["Si", 0.9638, 0.7067, 0.7441], ["O", 0.8913, 0.0946, 0.3588], ["O", 0.0582, 0.0579, 0.4225], ["Ge", 0.1766, 0.7937, 0.5624], ["O", 0.6971, 0.0245, 0.6287], ["O", 0.608, 0.1431, 0.8663], ["O", 0.0127, 0.9839, 0.5111], ["O", 0.8508, 0.2664, 0.5383], ["O", 0.4579, 0.0647, 0.4562], ["O", 0.1188, 0.3478, 0.8323], ["O", 0.6587, 0.3834, 0.6888], ["O", 0.9143, 0.7184, 0.8925], ["Ge", 0.3227, 0.4478, 0.3591], ["Ge", 0.4513, 0.4821, 0.4519], ["Ge", 0.9962, 0.3639, 0.8012], ["O", 0.4517, 0.8924, 0.2245], ["O", 0.9928, 0.7816, 0.7954], ["O", 0.2777, 0.4132, 0.9075], ["O", 0.601, 0.0216, 0.3075], ["O", 0.0601, 0.8377, 0.5835], ["Si", 0.5129, 0.6371, 0.5748], ["O", 0.7299, 0.3012, 0.4411], ["Ge", 0.0383, 0.9754, 0.5715], ["Si", 0.2725, 0.4385, 0.8516], ["O", 0.9215, 0.3577, 0.3646], ["O", 0.8151, 0.8825, 0.4435], ["O", 0.3708, 0.2333, 0.3033], ["O", 0.6249, 0.7988, 0.5699], ["O", 0.2408, 0.9075, 0.8766], ["O", 0.9019, 0.5847, 0.3384], ["Si", 0.6709, 0.7373, 0.8084], ["O", 0.6224, 0.4814, 0.3167], ["O", 0.6468, 0.0343, 0.7271], ["Ge", 0.8043, 0.8278, 0.7125], ["Si", 0.7051, 0.8028, 0.3007], ["O", 0.1745, 0.1056, 0.6016], ["Ge", 0.6159, 0.9967, 0.8542], ["O", 0.7309, 0.2953, 0.6133], ["O", 0.1776, 0.6943, 0.357], ["Ge", 0.7279, 0.7102, 0.4499], ["O", 0.8142, 0.9371, 0.2711], ["O", 0.5392, 0.1977, 0.3677], ["O", 0.022, 0.224, 0.2869], ["Ge", 0.0006, 0.2682, 0.3464], ["O", 0.3427, 0.9827, 0.3026], ["O", 0.7027, 0.7959, 0.6638], ["O", 0.9319, 0.7898, 0.7045], ["O", 0.6299, 0.3843, 0.857], ["O", 0.9038, 0.9745, 0.6002], ["Ge", 0.3257, 0.2305, 0.5782], ["O", 0.0556, 0.9095, 0.2313], ["Ge", 0.9461, 0.8313, 0.8463], ["Ge", 0.482, 0.0138, 0.2673], ["O", 0.2607, 0.687, 0.4433], ["Ge", 0.0297, 0.6781, 0.379], ["O", 0.5018, 0.0977, 0.6644], ["Ge", 0.6628, 0.5188, 0.5295], ["O", 0.324, 0.379, 0.5732], ["O", 0.8402, 0.5511, 0.7496], ["O", 0.4299, 0.5928, 0.5262], ["Ge", 0.5197, 0.5099, 0.2776], ["O", 0.0836, 0.5173, 0.7731], ["O", 0.3189, 0.7352, 0.7692], ["O", 0.3638, 0.3836, 0.8251], ["O", 0.7553, 0.6068, 0.4096], ["O", 0.6343, 0.8369, 0.3438], ["O", 0.8732, 0.9919, 0.735], ["O", 0.6649, 0.9291, 0.9001], ["O", 0.3436, 0.1658, 0.5237], ["Ge", 0.593, 0.1504, 0.4183], ["O", 0.4293, 0.8604, 0.3765], ["O", 0.5582, 0.7814, 0.8019], ["O", 0.7763, 0.6749, 0.5038], ["O", 0.1557, 0.3344, 0.3737], ["O", 0.5985, 0.686, 0.2651], ["O", 0.3516, 0.6082, 0.3717], ["O", 0.0355, 0.8261, 0.3957], ["O", 0.8032, 0.7569, 0.325], ["O", 0.7489, 0.4307, 0.5372], ["O", 0.589, 0.1571, 0.5407], ["Ge", 0.8951, 0.3907, 0.4223], ["O", 0.6906, 0.2917, 0.7726], ["Si", 0.5839, 0.9424, 0.3573], ["O", 0.0062, 0.3901, 0.4666], ["O", 0.4405, 0.8788, 0.8452], ["Ge", 0.3223, 0.6902, 0.6434], ["O", 0.3371, 0.9195, 0.5428], ["Ge", 0.587, 0.2637, 0.6447], ["Ge", 0.1307, 0.5941, 0.4835], ["Si", 0.4038, 0.7413, 0.8148], ["Ge", 0.7591, 0.6002, 0.3488], ["O", 0.5576, 0.6574, 0.4421], ["O", 0.5407, 0.424, 0.486], ["Ge", 0.536, 0.4398, 0.8238], ["Si", 0.729, 0.2877, 0.5564], ["Ge", 0.3801, 0.1186, 0.3416], ["O", 0.5008, 0.4082, 0.2287], ["O", 0.4391, 0.8346, 0.6733], ["Ge", 0.2235, 0.0464, 0.887], ["O", 0.3296, 0.6001, 0.8434], ["O", 0.0936, 0.2811, 0.5333], ["O", 0.2789, 0.1516, 0.2072], ["O", 0.4704, 0.2825, 0.6121], ["Si", 0.1833, 0.6377, 0.7387], ["O", 0.569, 0.4315, 0.7649], ["O", 0.0602, 0.9936, 0.8678], ["O", 0.4113, 0.6184, 0.6187], ["Si", 0.9483, 0.0126, 0.4649], ["O", 0.2233, 0.5891, 0.6907], ["H", 0.4676, 0.8225, 0.2366], ["H", 0.9658, 0.8847, 0.221], ["H", 0.0471, 0.885, 0.2642], ["H", 0.2037, 0.0677, 0.2198], ["H", 0.3292, 0.9179, 0.8678], ["H", 0.2882, 0.3335, 0.912], ["H", 0.7415, 0.9223, 0.8887], ["H", 0.8632, 0.6255, 0.8823]]}, "structure_after_r2scan": {"lattice_angstrom": [[11.424, 0.0, 0.0], [-5.712, 9.894, 0.0], [0.0, 0.0, 28.376]], "sites_fractional": [["W", 0.1783, 0.6706, 0.056], ["Se", 0.8448, 0.3362, 0.9976], ["Se", 0.8461, 0.3377, 0.1155], ["W", 0.3475, 0.0032, 0.0557], ["Se", 0.0111, 0.6677, 0.9965], ["Se", 0.0119, 0.6701, 0.1151], ["W", 0.1788, 0.1719, 0.0558], ["Se", 0.842, 0.8359, 0.9972], ["Se", 0.8456, 0.8365, 0.1153], ["W", 0.3458, 0.5039, 0.0564], ["Se", 0.0115, 0.1707, 0.997], ["Se", 0.0132, 0.1707, 0.1153], ["W", 0.5123, 0.8366, 0.0567], ["Se", 0.1789, 0.5037, 0.9974], ["Se", 0.1786, 0.5042, 0.1151], ["W", 0.5119, 0.3358, 0.057], ["Se", 0.1765, 0.0012, 0.9979], ["Se", 0.1769, 0.0012, 0.1131], ["W", 0.6777, 0.6699, 0.0566], ["Se", 0.3484, 0.3383, 0.9983], ["Se", 0.3445, 0.3371, 0.1153], ["W", 0.8463, 0.0041, 0.0566], ["Se", 0.5117, 0.6702, 0.9974], ["Se", 0.5116, 0.6699, 0.1157], ["W", 0.6786, 0.1711, 0.0571], ["Se", 0.3471, 0.8359, 0.997], ["Se", 0.3447, 0.8366, 0.115], ["W", 0.8459, 0.5036, 0.0563], ["Se", 0.5138, 0.1714, 0.9972], ["Se", 0.5109, 0.1685, 0.1157], ["W", 0.0081, 0.8325, 0.0554], ["Se", 0.6778, 0.5028, 0.9978], ["Se", 0.6793, 0.5035, 0.1155], ["W", 0.012, 0.3368, 0.0564], ["Se", 0.6794, 0.0055, 0.9988], ["Se", 0.6794, 0.0037, 0.1158], ["Ge", 0.7257, 0.8845, 0.6162], ["O", 0.5682, 0.2159, 0.2463], ["O", 0.8889, 0.0857, 0.4892], ["Si", 0.3248, 0.7394, 0.3872], ["O", 0.1039, 0.7362, 0.5126], ["O", 0.2114, 0.6921, 0.6008], ["O", 0.9054, 0.2309, 0.756], ["O", 0.4366, 0.4246, 0.3909], ["O", 0.2728, 0.0735, 0.3857], ["Ge", 0.5641, 0.9886, 0.6713], ["Ge", 0.9719, 0.0687, 0.3048], ["O", 0.3717, 0.4927, 0.301], ["O", 0.6714, 0.0764, 0.3998], ["Si", 0.6764, 0.4024, 0.7445], ["Ge", 0.6828, 0.2747, 0.835], ["Si", 0.9529, 0.243, 0.5042], ["Si", 0.1096, 0.9933, 0.3864], ["Ge", 0.4326, 0.0806, 0.5165], ["Ge", 0.2478, 0.4387, 0.5228], ["O", 0.7842, 0.8295, 0.8387], ["Ge", 0.7745, 0.0646, 0.7576], ["O", 0.0847, 0.7036, 0.7312], ["O", 0.5869, 0.5577, 0.5772], ["O", 0.0087, 0.5706, 0.4306], ["O", 0.0684, 0.0057, 0.3321], ["O", 0.6824, 0.6931, 0.7584], ["O", 0.7287, 0.0405, 0.8168], ["Ge", 0.4438, 0.2636, 0.2441], ["O", 0.8583, 0.3469, 0.8434], ["O", 0.1416, 0.5155, 0.5114], ["O", 0.2899, 0.4122, 0.4653], ["O", 0.59, 0.5845, 0.8435], ["O", 0.3011, 0.1756, 0.9018], ["Si", 0.9465, 0.6929, 0.7501], ["O", 0.9118, 0.1087, 0.3587], ["O", 0.0677, 0.0595, 0.4286], ["Ge", 0.1915, 0.8064, 0.566], ["O", 0.6957, 0.0151, 0.6329], ["O", 0.5869, 0.1251, 0.8668], ["O", 0.023, 0.9633, 0.5146], ["O", 0.8537, 0.2727, 0.5359], ["O", 0.4612, 0.0764, 0.4559], ["O", 0.0947, 0.3287, 0.8343], ["O", 0.6525, 0.3763, 0.689], ["O", 0.8628, 0.6614, 0.8927], ["Ge", 0.3321, 0.4709, 0.3608], ["Ge", 0.457, 0.4755, 0.4509], ["Ge", 0.9746, 0.3459, 0.8025], ["O", 0.4783, 0.9408, 0.22], ["O", 0.9753, 0.7673, 0.8011], ["O", 0.2608, 0.3864, 0.9069], ["O", 0.6258, 0.0469, 0.3067], ["O", 0.084, 0.8513, 0.5936], ["Si", 0.4931, 0.6308, 0.5767], ["O", 0.7323, 0.3266, 0.4381], ["Ge", 0.0402, 0.972, 0.5759], ["Si", 0.2501, 0.417, 0.8522], ["O", 0.9214, 0.3673, 0.3605], ["O", 0.8316, 0.8712, 0.4431], ["O", 0.3732, 0.2508, 0.3013], ["O", 0.6073, 0.7928, 0.5734], ["O", 0.2118, 0.8712, 0.894], ["O", 0.9125, 0.597, 0.3396], ["Si", 0.6489, 0.718, 0.8114], ["O", 0.6323, 0.4955, 0.3165], ["O", 0.6238, 0.0182, 0.7289], ["Ge", 0.7847, 0.8097, 0.716], ["Si", 0.718, 0.8218, 0.3062], ["O", 0.1682, 0.1184, 0.6024], ["Ge", 0.5908, 0.9763, 0.8555], ["O", 0.728, 0.2853, 0.6143], ["O", 0.1898, 0.6995, 0.3553], ["Ge", 0.7353, 0.7022, 0.4526], ["O", 0.8218, 0.9527, 0.2758], ["O", 0.5437, 0.2166, 0.367], ["O", 0.0407, 0.2419, 0.2877], ["Ge", 0.0085, 0.2817, 0.3459], ["O", 0.3641, 0.009, 0.2999], ["O", 0.6909, 0.777, 0.6648], ["O", 0.9154, 0.7759, 0.71], ["O", 0.6073, 0.3662, 0.8567], ["O", 0.8936, 0.953, 0.601], ["Ge", 0.3225, 0.2337, 0.5772], ["O", 0.0625, 0.0379, 0.2406], ["Ge", 0.9161, 0.7973, 0.854], ["Ge", 0.511, 0.0505, 0.2669], ["O", 0.2836, 0.7451, 0.4418], ["Ge", 0.044, 0.6852, 0.3787], ["O", 0.4952, 0.0922, 0.6619], ["Ge", 0.6578, 0.5134, 0.5312], ["O", 0.326, 0.3828, 0.5662], ["O", 0.8219, 0.537, 0.7542], ["O", 0.3961, 0.6052, 0.5317], ["Ge", 0.5304, 0.5329, 0.2796], ["O", 0.0633, 0.4957, 0.7722], ["O", 0.3002, 0.7147, 0.771], ["O", 0.34, 0.3671, 0.8217], ["O", 0.7579, 0.5987, 0.4113], ["O", 0.6464, 0.8575, 0.3485], ["O", 0.8494, 0.9746, 0.7362], ["O", 0.6358, 0.904, 0.9009], ["O", 0.3348, 0.156, 0.525], ["Ge", 0.5958, 0.1705, 0.4181], ["O", 0.4417, 0.8866, 0.3709], ["O", 0.5367, 0.7628, 0.8048], ["O", 0.7815, 0.6666, 0.5066], ["O", 0.1638, 0.366, 0.374], ["O", 0.6122, 0.7082, 0.2696], ["O", 0.3734, 0.6318, 0.3802], ["O", 0.0556, 0.8331, 0.3993], ["O", 0.8097, 0.7699, 0.3321], ["O", 0.7486, 0.4335, 0.5429], ["O", 0.594, 0.1625, 0.5388], ["Ge", 0.8976, 0.3845, 0.4205], ["O", 0.6711, 0.2744, 0.7729], ["Si", 0.6012, 0.9689, 0.3568], ["O", 0.9759, 0.3176, 0.4526], ["O", 0.4153, 0.8585, 0.8473], ["Ge", 0.3115, 0.6776, 0.645], ["O", 0.355, 0.9275, 0.5473], ["Ge", 0.5829, 0.2596, 0.6441], ["Ge", 0.1493, 0.6415, 0.4782], ["Si", 0.3817, 0.7212, 0.8177], ["Ge", 0.7672, 0.6088, 0.3504], ["O", 0.5645, 0.6527, 0.4499], ["O", 0.5408, 0.4146, 0.4866], ["Ge", 0.5104, 0.4179, 0.8233], ["Si", 0.7324, 0.2887, 0.5574], ["Ge", 0.3856, 0.1374, 0.3398], ["O", 0.5104, 0.4356, 0.2297], ["O", 0.4227, 0.8304, 0.6708], ["Ge", 0.1919, 0.0112, 0.9029], ["O", 0.3063, 0.5794, 0.8457], ["O", 0.0911, 0.2821, 0.5307], ["O", 0.324, 0.1556, 0.2039], ["O", 0.4701, 0.2837, 0.6101], ["Si", 0.1641, 0.6222, 0.7406], ["O", 0.5487, 0.4129, 0.7644], ["O", 0.0241, 0.947, 0.8836], ["O", 0.4038, 0.604, 0.6249], ["Si", 0.9546, 0.9976, 0.4705], ["O", 0.2048, 0.5814, 0.6908], ["H", 0.5092, 0.8773, 0.2256], ["H", 0.9962, 0.0069, 0.2153], ["H", 0.0745, 0.962, 0.2488], ["H", 0.234, 0.1375, 0.2128], ["H", 0.2985, 0.8881, 0.8813], ["H", 0.2696, 0.3041, 0.9093], ["H", 0.7192, 0.9067, 0.8921], ["H", 0.7766, 0.5848, 0.8836]]}, "definitions": "The barrier for holes is the channel's valence edge less the insulator's, and that for electrons is the insulator's conduction edge less the channel's. By our own rule, the glass's valence edge passes over one filled level for every 20 anions, which in oxides usually puts it 0.2 to 0.7 eV under the highest, and with nitrogen can put it further. Its conduction edge passes over up to as many empty levels that are spread over fewer than ten atoms.", "notes_on_the_results": {"caveats": ["The barriers rest on the dipoles of the film's faces, which the potential and the assumed amount of hydrogen set, and the standard errors leave that out. The potential feels no long-range field, and nothing keeps a film unpolarised. So a stack's barriers are for the film's middle, between faces whose own can differ by up to 1 eV in the stacks that count. An insulator that is grown on a sheet may meet it quite differently, and its screening of the sheet's gap isn't included."]}, "run_times": ["r²SCAN and HSE06 on the channel in our DFT code, 2 runs (3 to 12 atoms): 24 to 45 s each on 16 vCPUs (AMD EPYC, Intel Xeon).", "melt, quench and vibrations of the glass with PET-MAD, 6 runs (111 atoms): 1,515 to 1,641 s each on 4 vCPUs (AMD EPYC).", "r²SCAN relaxation of the glass in our DFT code, 6 runs (111 atoms): 100 to 684 s each on 16 vCPUs (AMD EPYC).", "levels of the glass in our DFT code, once with HSE06 and twice with dielectric-dependent PBE0, 6 runs (111 atoms): 326 to 715 s each on 16 vCPUs (AMD EPYC, Intel Xeon).", "melt and quench of the film with PET-MAD, 16 runs (150 atoms): 1,009 to 2,237 s each on 4 vCPUs (AMD EPYC, Intel Xeon).", "relaxation of the sheet on the film with PET-MAD and D3, 16 runs (186 atoms): 239 to 808 s each on 4 vCPUs (AMD EPYC, Intel Xeon).", "r²SCAN+rVV10 relaxation of the stack in our DFT code, 16 runs (186 atoms): 89 to 171 s each on 16 vCPUs (AMD EPYC, Intel Xeon)."]}